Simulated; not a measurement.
{"formula": "RhAgIn2", "space_group": "P4/mmm", "property": "plasma frequency and Fermi velocity", "method": {"name": "r²SCAN", "program": "The DFT code and BoltzTraP2 26.3.1", "known_error": "In our tests on 28 metals, its plasma frequencies missed the measured ones by 13% in the median and were mostly too high, most of all in the magnets Fe and FeSn, at 1.7 and 2.6 times the measured."}, "notes": ["BoltzTraP2 interpolated the bands from 256 irreducible k-points. The sums over the Fermi surface are at 300 K, without spin–orbit coupling. The plasma frequency is Drude's, unscreened. All electrons are taken to have one mean free path λ, which isn't calculated. Correlations that make electrons heavier are left out."], "values": {"plasma_frequency_eV": 5.73, "rms_fermi_velocity_1e5_m_per_s": 6.55, "resistivity_times_mean_free_path_1e-16_ohm_m2": 11.9, "lowest_plasma_frequency_eV": 5.3, "highest_plasma_frequency_eV": 6.51, "resistivity_times_mean_free_path_along_best_axis_1e-16_ohm_m2": 9.73, "resistivity_times_mean_free_path_along_worst_axis_1e-16_ohm_m2": 13.4}, "structure": {"cell": {"a": 3.235, "c": 6.949}, "sites": [["Rh", "1a", 0, 0, 0], ["Ag", "1b", 0, 0, 0.5], ["In", "2h", 0.5, 0.5, 0.2286]], "relaxed_in": "r²SCAN", "starting_structure": "a calculated one from the Alexandria database"}, "ground_state": {"method": "r²SCAN", "program": "dft", "energy_above_hull_meV_per_atom": 114, "magnetic_order": "none"}, "notes_on_the_results": {"notes": ["The plasma frequency is 5.30 eV in the ab plane and 6.51 along c, with a root mean square of 5.73. On their own k-mesh, these sums have 0.53 states per eV and atom at the Fermi level.", "The resistivity times λ is 13.4 × 10⁻¹⁶ Ω m² in the ab plane and 9.73 along c, with a harmonic mean of 11.9."]}, "run_times": {"this_property": ["r²SCAN single point with band energies, 3 runs (4 atoms, 576 k-points): from 7 s (bands at 105 k-points) to 24 s (bands at 320 k-points) on 4 vCPUs, summing to 48 s.", "BoltzTraP2, band interpolation and Boltzmann transport, 2 runs (4 atoms, 3 bands): 9 s (105 irreducible k-points) and 10 s (256 irreducible k-points) on 4 vCPUs (AMD EPYC).", "Together these used 4.5 vCPU-minutes."]}}